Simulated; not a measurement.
{"formula": "La3Ni2Sn4", "space_group": "C2/m", "property": "Bader charges", "method": {"name": "r²SCAN, with Bader's analysis of the density", "program": "our DFT code", "known_error": "In our tests on over 100 crystals, our DFT code's and VASP's mean charges of an element differed by 0.01 e in the median, and by about 0.3 e at most, in perchlorates, where our DFT code's match a calculation with all the electrons."}, "notes": ["Sites are numbered by element in the order of the structure's list, and are given only where an element's atoms differ by 0.05 e or more.", "A Bader charge is not an oxidation state: in a salt it's usually smaller, and in an alloy it also counts how the atoms share the space.", "Our own script averages the atoms' charges, and gives any maximum of the density on a bond between two like atoms of a non-metal or metalloid to those atoms.", "Electrons between the atoms, as in an electride, count as an atom's unless the density has a maximum there.", "The values leave out spin–orbit coupling."], "structure": {"cell": {"a": 11.714, "b": 4.557, "c": 8.808, "beta": 103.62}, "sites": [["La", "2a", 0, 0, 0], ["La", "4i", 0.3767, 0, 0.3117], ["Ni", "4i", 0.2967, 0, 0.6077], ["Sn", "4i", 0.0986, 0, 0.3937], ["Sn", "4i", 0.291, 0, 0.9107]], "relaxed_in": "r²SCAN", "starting_structure": "a calculated one from the Alexandria database"}, "values": {"mean_charges_e": {"La": 1.38, "Ni": -0.52, "Sn": -0.78}, "charges_of_unlike_sites_e": {"La1": 1.34, "La2": 1.41, "Sn1": -0.66, "Sn2": -0.9}, "mean_basin_volumes_Å3": {"La": 24.2, "Ni": 16.8, "Sn": 30.5}}, "ground_state": {"method": "r²SCAN", "program": "our DFT code", "energy_above_hull_meV_per_atom": 32, "magnetic_order": "none"}, "run_times": {"this_property": ["Our DFT code, r²SCAN single point with Bader charges (9 atoms, 450 k-points): 22 s on 16 vCPUs (AMD EPYC)."]}}